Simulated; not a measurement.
{"formula": "C2H6N8O4", "space_group": "P-1", "property": "refractive index and optical absorption", "method": {"name": "r²SCAN+rVV10 by independent particles, moved to HSE06's gap, without excitons, local fields, phonons or spin–orbit coupling", "program": "dft", "known_error": "In our tests on three crystals of molecules or rare-gas atoms the refractive index was 6 to 9% too high, partly because their relaxed cells are denser than the measured ones."}, "notes": ["Local fields, which are strong in a molecule or a molecular ion, would lower the index most along its bonds, and can halve the birefringence, though they hardly changed a carbonate's.", "The onsets rest on HSE06's gap, which is too narrow in such crystals, and leave out excitons, which lower a real edge and so take back much of that error, or reverse it. In our two tests, that gap lay 0.3 and 0.4 eV above the measured edge of absorption.", "Coordinates of k are in the reciprocal axes of the conventional cell.", "The remaining notes are on the crystal's structure and ground state.", "In a crystal of molecules, the gap in r²SCAN+rVV10 was typically 35 to 45% narrower than by G₀W₀ in our tests."], "structure": {"cell": {"a": 6.451, "b": 7.192, "c": 9.619, "alpha": 110.96, "beta": 95.98, "gamma": 105.98}, "sites": [["C", "2i", 0.067, 0.4278, 0.2891], ["C", "2i", 0.2986, 0.8305, 0.0683], ["H", "2i", 0.0805, 0.1501, 0.3288], ["H", "2i", 0.2004, 0.7397, 0.4169], ["H", "2i", 0.2083, 0.7581, 0.1355], ["H", "2i", 0.2709, 0.5804, 0.5029], ["H", "2i", 0.3561, 1.0019, 0.1239], ["H", "2i", 0.4355, 0.7715, 0.046], ["O", "2i", 0.1706, -0.0004, 0.4152], ["O", "2i", 0.3797, 0.0669, 0.6314], ["O", "2i", 0.4515, 0.6601, 0.713], ["O", "2i", 0.4904, 0.4526, 0.8237], ["N", "2i", 0.0219, 0.2204, 0.2634], ["N", "2i", 0.0434, 0.5637, 0.8332], ["N", "2i", 0.1164, 0.9011, 0.8719], ["N", "2i", 0.1491, 0.7664, 0.9232], ["N", "2i", 0.1957, 0.5945, 0.411], ["N", "2i", 0.2873, 0.1265, 0.5469], ["N", "2i", 0.2968, 0.3263, 0.574], ["N", "2i", 0.4223, 0.4814, 0.7135]], "relaxed_in": "r²SCAN+rVV10", "starting_structure": "a measured one from the Crystallography Open Database"}, "values": {"refractive_index_at_long_wavelengths": 1.71, "electronic_permittivity": 2.94, "refractive_index_at_589_nm": 1.76, "refractive_index_at_589_nm_by_polarisation": {"at 27° from a": 1.43, "at 34° from c": 1.87, "nearly perpendicular to the ac plane": 1.92}, "birefringence_at_long_wavelengths": 0.44, "birefringence_at_589_nm": 0.495, "abbe_number": 23, "onset_of_direct_absorption_at_1_per_μm_eV": 3.89, "onset_above_band_gap_eV": 0.04, "onset_of_direct_absorption_at_10_per_μm_eV": 4.75, "direct_absorption_at_589_nm_per_μm": 0, "efficiency_of_an_ideal_solar_cell_0.5_μm_thick_by_direct_absorption_percent": 0.1}, "ground_state": {"method": "r²SCAN+rVV10", "program": "dft", "energy_above_hull_meV_per_atom": 570, "magnetic_order": "none"}, "notes_on_the_results": {"notes": ["Every transition is moved up by 1.00 eV, which makes the least direct gap 3.89 eV, as in HSE06. The band gap in HSE06 is 3.86 eV, and without phonons nothing is absorbed between the two.", "The transition across r²SCAN+rVV10's least direct gap, at the zone-boundary point k = (0.5, −0.5, 0.5), is weak: its Kane energy 2|p|²/m is 0.16 eV, as a mean over polarisations. The first transition at that point whose mean Kane energy is 1 eV or more lies 1.08 eV higher.", "Some polarisation reaches 1 per μm at 3.89 eV, and at 4.08 eV all of them do, a spread of 0.19 eV. The first polarisation lies at 52° from b and the last at 39° from c, 90° apart.", "Up to 11 eV, the mean ε₂, smoothed by 0.1 eV, has 5 peaks, of which the lowest in energy and the most prominent are 0.60 at 4.1 eV, 4.0 at 5.1 eV, 3.2 at 5.7 eV and 4.1 at 7.3 eV.", "The remaining notes are on the crystal's structure and ground state.", "Its volume ends 5% smaller than in the measured structure from which it began. The calculation leaves out thermal and zero-point expansion.", "Another structure of this formula, in space group C2/m, made of separate C₂O₂N₈ and H₃O groups, lies 130 meV per atom below the crystal."]}, "run_times": {"this_property": ["HSE06 single point with band energies (40 atoms, 24 k-points, bands at 5 k-points): 47 s on 16 vCPUs (Intel Xeon).", "r²SCAN+rVV10 single point with independent-particle optics (40 atoms, 60 k-points, 174 bands, k·p interpolation between the k-points): 21 s on 16 vCPUs (AMD EPYC).", "r²SCAN+rVV10 single point with independent-particle optics (40 atoms, 60 k-points, 1 k-point for the optics, 56 empty bands): 33 s on 16 vCPUs (Intel Xeon).", "Together these used 27 vCPU-minutes."]}}